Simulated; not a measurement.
{"formula": "Y3Zn4Al7", "space_group": "C2/m", "property": "plasma frequency and Fermi velocity", "method": {"name": "r²SCAN", "program": "The DFT code and BoltzTraP2 26.3.1", "known_error": "In our tests on 28 metals, its plasma frequencies missed the measured ones by 13% in the median and were mostly too high, most of all in the magnets Fe and FeSn, at 1.7 and 2.6 times the measured."}, "notes": ["BoltzTraP2 interpolated the bands from 1662 irreducible k-points. The sums over the Fermi surface are at 300 K, without spin–orbit coupling. The plasma frequency is Drude's, unscreened. All electrons are taken to have one mean free path λ, which isn't calculated. Correlations that make electrons heavier are left out."], "values": {"plasma_frequency_eV": 4.07, "rms_fermi_velocity_1e5_m_per_s": 5.56, "resistivity_times_mean_free_path_1e-16_ohm_m2": 17.9, "lowest_plasma_frequency_eV": 3.34, "highest_plasma_frequency_eV": 4.72, "resistivity_times_mean_free_path_along_best_axis_1e-16_ohm_m2": 13.9, "resistivity_times_mean_free_path_along_worst_axis_1e-16_ohm_m2": 25.3}, "structure": {"cell": {"a": 15.805, "b": 4.173, "c": 9.796, "beta": 127.31}, "sites": [["Y", "2a", 0, 0, 0], ["Y", "4i", 0.3159, 0, 0.3101], ["Zn", "4i", 0.1287, 0, 0.8501], ["Zn", "4i", 0.3411, 0, 0.7292], ["Al", "2c", 0, 0, 0.5], ["Al", "4i", 0.1573, 0, 0.4237], ["Al", "4i", 0.3301, 0, 0.9729], ["Al", "4i", 0.4931, 0, 0.7092]], "relaxed_in": "r²SCAN", "starting_structure": "a calculated one from the Alexandria database"}, "ground_state": {"method": "r²SCAN", "program": "dft", "energy_above_hull_meV_per_atom": 17, "magnetic_order": "none"}, "notes_on_the_results": {"notes": ["The plasma frequency is 4.72 eV along b, 4.05 at 14° from the normal to the bc plane and 3.34 at 14° from c, with a root mean square of 4.07. On their own k-mesh, these sums have 0.38 states per eV and atom at the Fermi level.", "The resistivity times λ is 13.9 × 10⁻¹⁶ Ω m² along b, 17.9 at 16° from the normal to the bc plane and 25.3 at 16° from c, with a harmonic mean of 17.9."]}, "run_times": {"this_property": ["r²SCAN single point with band energies, 7 runs (14 atoms, 200 k-points): from 10 s (bands at 85 k-points) to 49 s (bands at 1,662 k-points) on 16 vCPUs (AMD EPYC), summing to 2.5 min.", "BoltzTraP2, band interpolation and Boltzmann transport, 4 runs (14 atoms, 6 bands): from 5 s (85 irreducible k-points) to 12 s (1,662 irreducible k-points) on 4 vCPUs (Intel Xeon), summing to 31 s.", "Together these used 42 vCPU-minutes."]}}